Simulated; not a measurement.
{"formula": "Zn5Al4", "space_group": "I4/mmm", "property": "Bader charges", "method": {"name": "r²SCAN, with Bader's analysis of the density", "program": "our DFT code", "known_error": "In our tests on over 100 crystals, our DFT code's and VASP's mean charges of an element differed by 0.01 e in the median, and by about 0.3 e at most, in perchlorates, where our DFT code's match a calculation with all the electrons."}, "notes": ["A Bader charge is not an oxidation state: in a salt it's usually smaller, and in an alloy it also counts how the atoms share the space.", "Our own script averages the atoms' charges, and gives any maximum of the density on a bond between two like atoms of a non-metal or metalloid to those atoms.", "Electrons between the atoms, as in an electride, count as an atom's unless the density has a maximum there."], "values": {"mean_charges_e": {"Zn": -0.36, "Al": 0.45}, "mean_basin_volumes_Å3": {"Zn": 16.1, "Al": 14.0}}, "structure": {"cell": {"a": 8.326, "c": 3.94}, "sites": [["Zn", "2a", 0, 0, 0], ["Zn", "8h", 0.3346, 0.3346, 0], ["Al", "8i", 0.328, 0, 0]], "relaxed_in": "r²SCAN", "starting_structure": "a calculated one from the Alexandria database"}, "ground_state": {"method": "r²SCAN", "program": "our DFT code", "energy_above_hull_meV_per_atom": 40, "magnetic_order": "none"}, "run_times": {"this_property": ["Our DFT code, r²SCAN single point with Bader charges (9 atoms, 648 k-points): 18 s on 4 vCPUs (AMD EPYC)."]}}